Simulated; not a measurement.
{"formula": "Sr4PI5", "space_group": "C2/m", "property": "refractive index and optical absorption", "method": {"name": "r²SCAN+rVV10 by independent particles, moved to HSE06's gap, without excitons, local fields, phonons or spin–orbit coupling", "program": "dft", "known_error": "In our tests on 54 crystals with direct gaps over 1.2 eV, it missed the refractive index measured below the gap by 3% on average, while Abbe numbers were about a quarter too high, and absorption near the edge was often only half the measured."}, "notes": ["If p, d or f levels of I form a band edge, spin–orbit coupling mixes them, which can brighten a weak or forbidden transition, though not one that parity forbids, and can shrink the spread between polarisations.", "The onsets share the error of HSE06's gap. In our tests on 150 semiconductors to which it gave 1 to 4 eV, HSE06 missed the measured gap by 0.3 eV on average, and was up to about 1 eV too narrow in ionic ones.", "Coordinates of k are in the reciprocal axes of the conventional cell.", "The remaining notes are on the crystal's structure and ground state.", "The gap of a halide in r²SCAN+rVV10 is typically 25 to 35% too narrow, by our tests."], "structure": {"cell": {"a": 20.077, "b": 4.588, "c": 9.047, "beta": 104.68}, "sites": [["Sr", "4i", 0.1554, 0, 0.0903], ["Sr", "4i", 0.4977, 0, 0.7731], ["P", "2a", 0, 0, 0], ["I", "2c", 0, 0, 0.5], ["I", "4i", 0.3304, 0, 0.1668], ["I", "4i", 0.3293, 0, 0.6502]], "relaxed_in": "r²SCAN+rVV10", "starting_structure": "a calculated one from the Open Quantum Materials Database"}, "values": {"refractive_index_at_long_wavelengths": 2.04, "electronic_permittivity": 4.14, "refractive_index_at_589_nm": 2.14, "refractive_index_at_589_nm_by_polarisation": {"perpendicular to the ab plane": 2.13, "along a": 2.15, "along b": 2.16}, "birefringence_at_long_wavelengths": 0.014, "birefringence_at_589_nm": 0.033, "abbe_number": 11, "onset_of_direct_absorption_at_1_per_μm_eV": 2.82, "onset_above_band_gap_eV": 0.06, "onset_of_direct_absorption_at_10_per_μm_eV": 3.39, "direct_absorption_at_589_nm_per_μm": 0, "efficiency_of_an_ideal_solar_cell_0.5_μm_thick_by_direct_absorption_percent": 6.5}, "ground_state": {"method": "r²SCAN+rVV10", "program": "dft", "energy_above_hull_meV_per_atom": 13, "magnetic_order": "none"}, "notes_on_the_results": {"notes": ["Every transition is moved up by 0.46 eV, which makes the least direct gap 2.79 eV, as in HSE06. The band gap in HSE06 is 2.76 eV, and without phonons nothing is absorbed between the two.", "The transition across r²SCAN+rVV10's least direct gap, at the zone-boundary point k = (1, 0, 0), is weak: its Kane energy 2|p|²/m is 0.76 eV, as a mean over polarisations. The first transition at that point whose mean Kane energy is 1 eV or more lies 1.67 eV higher.", "Some polarisation reaches 1 per μm at 2.79 eV, and at 2.98 eV all of them do, a spread of 0.19 eV. The first polarisation lies along b and the last nearly perpendicular to the bc plane, 90° apart.", "Up to 10 eV, the mean ε₂, smoothed by 0.1 eV, has peaks of 2.3 at 3.9 eV, 4.2 at 5.6 eV and 6.4 at 7.8 eV.", "Sunlight (AM1.5G) offers 3.4 mA/cm² above the band gap of 2.76 eV, of which a film 500 nm thick on a mirror, with no reflection at its front, absorbs 2.9. With only the radiative loss of a perfect absorber with that gap, a film's efficiency would be 6.5%."]}, "run_times": {"this_property": ["HSE06 single point with band energies (10 atoms, 30 k-points, bands at 7 k-points): 45 s on 16 vCPUs (Intel Xeon).", "r²SCAN+rVV10 single point with independent-particle optics (10 atoms, 36 k-points, 153 bands, k·p interpolation between the k-points): 88 s on 4 vCPUs (AMD EPYC).", "r²SCAN+rVV10 single point with independent-particle optics (10 atoms, 36 k-points, 1 k-point for the optics, 43 empty bands): 36 s on 4 vCPUs (AMD EPYC).", "Together these used 20 vCPU-minutes."]}}